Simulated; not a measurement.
{"material": "amorphous Nb₇₁Te₂₉ oxide", "family": "optical oxide films and glasses", "design": {"base": "Nb", "second": "Te", "second_percent": 29, "third": null, "third_percent": 0, "fourth": null, "fourth_percent": 0}, "nominal_atomic_percent": {"Nb": 21.16, "O": 70.19, "Te": 8.64}, "method": "One cell of this glass, which learned potentials quenched from the melt and DFT then relaxed. One cell's values scatter about the glass's. Springs kept the hot anions from pairing. So fast a quench leaves more disorder than a real glass has, and the composition may really crystallise or unmix. VASP then calculated the cells in r²SCAN+rVV10 at one k-point, without spin. A learned potential proposes how the ions follow a strain or a field, and directions in which it slides are pinned. That can leave one cell's modulus a fifth too high. The moduli are Voigt's averages, an upper bound. Neighbours are counted within 1.32 times the cation's usual distance to its three nearest anions, and their means are over the cations. The mean bond length averages each kind of bond's median. The formation energy is from the elements' crystals and molecules, with no correction. The electrons' responses are plain r²SCAN's. The spectrum is of independent electrons on a finer mesh, with the empty bands raised by HSE06's shift. Tauc's line is fitted where α is 30,000 to 200,000 per cm, and no gap is given where it ends well below the cells' lowest transitions. The index is at 633 nm, from ε∞ in a finite field, with that spectrum's dispersion.", "check_against_measurements": {"summary": "Against measurements on dense films and bulk glasses of oxides and oxynitrides, this method's mean error, and its root-mean-square error in a change, were: density 1% low and 5% (45 cases); Young's modulus 18% low and 21% (29 cases); index 1% high and 3% (34 cases); dielectric constant κ 3% low and 37% (76 cases); Tauc gap 13% low and 23% (31 cases, and 1 with no value). Over amorphous materials of all sorts, they were 1% high and 2% for 50 bond lengths, and 1% high and 13% for 53 coordination numbers. No formation energy or thermal conductivity was compared.", "properties": {"density": {"bar": "met", "least_change_taken_as_resolved": "12%"}, "Young's modulus": {"bar": "missed, with an error in a change of 21% (23% among films), against a bar of 11% and 64% for predicting no change", "least_change_taken_as_resolved": "26%"}, "refractive index": {"bar": "missed, with an error in a change of 4.1% among films, against a bar of 3.5% and 19% for predicting no change", "least_change_taken_as_resolved": "7%"}, "dielectric constant κ": {"bar": "missed, with an error in a change of 37% (45% among films), against a bar of 15% and 90% for predicting no change", "least_change_taken_as_resolved": "57%"}, "Tauc gap": {"bar": "missed, with an error in a change of 23%, against a bar of 9% and 39% for predicting no change", "least_change_taken_as_resolved": "26%"}, "mean bond length": {"bar": "missed, with an error in a change of 2.7% among films, against a bar of 2% and 22% for predicting no change", "least_change_taken_as_resolved": "4%"}, "mean coordination number": {"bar": "missed, with an error in a change of 13% (15% among films), against a bar of 10% and 69% for predicting no change", "least_change_taken_as_resolved": "17%"}}}, "atoms_in_the_cell": {"Nb": 22, "O": 73, "Te": 9}, "density_g_per_cm3": 4.597, "youngs_modulus_gpa": 70.221, "mean_coordination": 5.032, "mean_bond_length_angstrom": 1.953, "formation_energy_ev_per_atom": -2.396, "static_dielectric_constant": 26.599, "refractive_index": 2.172, "tauc_gap_ev": 3.923, "bulk_modulus_gpa": 48.945, "shear_modulus_gpa": 27.846, "electronic_dielectric_constant": 4.453, "hse06_gap_between_levels_at_gamma_ev": 3.738, "failures": [], "structure_from_the_learned_potential": {"cubic_cell_side_angstrom": 11.676, "positions_angstrom": {"Nb": [[6.887, 6.717, 0.716], [5.055, 1.661, 3.23], [3.781, 4.494, 9.024], [5.903, 9.515, 8.528], [0.153, 8.748, 4.394], [4.997, 6.641, 7.114], [2.784, 10.67, 2.546], [10.916, 10.174, 7.088], [9.291, 10.762, 10.187], [7.378, 3.472, 1.702], [9.774, 2.99, 8.974], [9.462, 2.736, 5.233], [11.536, 11.563, 1.173], [10.918, 3.464, 0.745], [4.943, 10.421, 5.516], [7.946, 0.226, 7.46], [9.436, 8.896, 1.659], [3.816, 8.493, 11.282], [6.35, 2.049, 10.162], [0.496, 0.698, 4.905], [1.511, 7.371, 8.611], [9.771, 5.851, 3.246]], "O": [[4.582, 5.313, 10.563], [7.522, 8.183, 1.605], [2.183, 4.191, 9.617], [3.744, 6.184, 5.677], [3.444, 6.496, 8.372], [10.735, 11.641, 11.143], [9.257, 0.771, 8.777], [5.654, 0.397, 4.524], [10.686, 8.632, 6.032], [10.046, 9.178, 3.52], [4.311, 0.099, 2.263], [7.895, 0.448, 11.182], [8.038, 2.943, 9.662], [1.253, 9.472, 3.017], [4.034, 0.254, 6.577], [6.414, 10.725, 6.97], [0.228, 6.609, 9.669], [9.949, 7.118, 1.724], [6.264, 3.151, 3.263], [10.278, 9.799, 8.97], [8.027, 1.446, 6.12], [11.268, 2.431, 4.714], [5.556, 7.749, 11.458], [1.234, 3.722, 1.013], [4.878, 2.92, 9.572], [6.52, 1.052, 8.574], [1.846, 0.423, 3.586], [11.09, 6.746, 4.147], [10.701, 2.838, 10.642], [4.604, 9.071, 6.872], [6.462, 3.329, 0.142], [9.806, 4.934, 9.022], [6.456, 9.378, 4.604], [9.543, 3.234, 7.029], [7.515, 10.237, 9.206], [10.919, 11.63, 3.249], [11.6, 2.422, 8.244], [9.063, 4.359, 4.48], [8.823, 1.598, 3.69], [7.909, 5.287, 1.953], [8.552, 10.838, 2.074], [10.801, 4.53, 2.462], [8.277, 7.067, 3.979], [3.089, 6.905, 0.517], [3.485, 9.556, 1.06], [1.652, 11.433, 1.013], [3.674, 10.048, 4.213], [8.981, 10.378, 6.889], [3.356, 3.061, 7.417], [10.593, 5.264, 11.624], [7.974, 6.194, 11.02], [1.585, 1.352, 6.291], [11.06, 9.685, 1.163], [2.746, 5.156, 2.807], [5.414, 4.991, 7.628], [6.172, 7.705, 8.425], [3.613, 2.61, 2.178], [4.713, 9.749, 9.916], [1.247, 6.064, 7.092], [2.446, 8.352, 10.022], [0.525, 11.349, 8.14], [8.95, 9.447, 11.439], [11.36, 1.745, 1.467], [5.37, 0.749, 11.233], [1.7, 7.703, 4.912], [6.653, 1.249, 1.9], [0.657, 10.358, 5.422], [10.61, 0.259, 5.972], [3.993, 2.448, 4.758], [9.07, 2.941, 1.208], [5.39, 5.652, 1.517], [6.397, 6.912, 5.82], [0.791, 8.78, 7.813]], "Te": [[9.982, 6.353, 10.257], [7.733, 8.161, 5.367], [1.398, 1.317, 8.21], [3.769, 5.16, 0.674], [9.079, 11.398, 3.825], [4.682, 2.069, 6.497], [1.999, 3.441, 2.74], [1.912, 5.892, 5.347], [6.567, 11.455, 0.704]]}}, "structure_relaxed_by_dft": {"cubic_cell_side_angstrom": 11.635, "positions_angstrom": {"Nb": [[6.861, 6.639, 0.694], [5.023, 1.658, 3.242], [3.756, 4.491, 8.996], [5.908, 9.465, 8.508], [0.101, 8.678, 4.39], [4.983, 6.615, 7.078], [2.775, 10.588, 2.523], [10.882, 10.194, 7.068], [9.258, 10.754, 10.169], [7.417, 3.363, 1.728], [9.759, 2.999, 8.934], [9.398, 2.726, 5.206], [11.538, 11.509, 1.203], [10.931, 3.446, 0.711], [4.922, 10.388, 5.524], [7.93, 0.241, 7.417], [9.364, 8.87, 1.651], [3.822, 8.438, 11.248], [6.343, 2.039, 10.136], [0.497, 0.699, 4.856], [1.514, 7.393, 8.573], [9.688, 5.803, 3.206]], "O": [[4.579, 5.236, 10.572], [7.451, 8.145, 1.543], [2.159, 4.19, 9.598], [3.714, 6.178, 5.652], [3.455, 6.497, 8.379], [10.671, 11.617, 11.163], [9.246, 0.792, 8.72], [5.63, 0.394, 4.541], [10.7, 8.593, 6.042], [10.009, 9.145, 3.523], [4.305, 0.11, 2.261], [7.819, 0.432, 11.165], [8.034, 2.918, 9.666], [1.24, 9.488, 3.033], [4.029, 0.268, 6.605], [6.405, 10.671, 6.959], [0.22, 6.639, 9.621], [9.884, 7.092, 1.693], [6.259, 3.123, 3.282], [10.266, 9.811, 8.949], [7.943, 1.455, 6.053], [11.196, 2.439, 4.681], [5.535, 7.629, 11.341], [1.274, 3.768, 1.024], [4.896, 2.925, 9.518], [6.506, 1.028, 8.547], [1.807, 0.453, 3.504], [10.995, 6.722, 4.129], [10.729, 2.799, 10.571], [4.582, 9.02, 6.88], [6.459, 3.305, 0.194], [9.773, 4.938, 8.984], [6.422, 9.331, 4.604], [9.478, 3.218, 6.999], [7.521, 10.202, 9.176], [10.823, 11.619, 3.215], [11.584, 2.495, 8.142], [8.98, 4.357, 4.464], [8.76, 1.618, 3.629], [7.912, 5.204, 1.947], [8.478, 10.773, 2.085], [10.748, 4.502, 2.44], [8.199, 7.083, 3.894], [3.067, 6.851, 0.496], [3.576, 9.472, 1.128], [1.69, 11.309, 0.953], [3.67, 10.023, 4.206], [8.947, 10.326, 6.864], [3.327, 3.042, 7.415], [10.594, 5.24, 11.553], [7.965, 6.107, 10.973], [1.563, 1.375, 6.251], [11.004, 9.644, 1.175], [2.683, 5.128, 2.923], [5.374, 4.946, 7.578], [6.198, 7.655, 8.365], [3.594, 2.628, 2.201], [4.739, 9.714, 9.915], [1.268, 6.108, 7.056], [2.448, 8.366, 10.002], [0.486, 11.399, 8.091], [8.938, 9.403, 11.394], [11.468, 1.755, 1.454], [5.311, 0.776, 11.227], [1.686, 7.624, 4.809], [6.633, 1.201, 1.917], [0.624, 10.368, 5.393], [10.5, 0.292, 5.904], [3.96, 2.43, 4.781], [9.11, 2.864, 1.159], [5.366, 5.638, 1.538], [6.357, 6.852, 5.748], [0.848, 8.831, 7.776]], "Te": [[9.951, 6.351, 10.224], [7.687, 8.102, 5.34], [1.406, 1.375, 8.167], [3.762, 5.124, 0.696], [9.002, 11.383, 3.821], [4.676, 2.076, 6.5], [1.96, 3.41, 2.762], [1.899, 5.838, 5.31], [6.472, 11.392, 0.707]]}}, "run_times": ["melt and quench on the learned potential PET-MAD-S 1.6 (with VASP's single points, to correct its pressure), 6 runs (104 atoms): 7,315 to 8,002 s each on 4 vCPUs (AMD EPYC).", "r²SCAN+rVV10 relaxation in VASP, 6 runs (104 atoms): 481 to 1,300 s each on 16 vCPUs (AMD EPYC, Intel Xeon).", "r²SCAN response to a field in VASP, 4 runs (104 atoms): 2,288 to 5,739 s each on 16 vCPUs (AMD EPYC, Intel Xeon).", "r²SCAN+rVV10 force constants in VASP, 4 runs (104 atoms): 452 to 1,067 s each on 16 vCPUs (AMD EPYC, Intel Xeon).", "r²SCAN+rVV10 elastic constants in VASP, 6 runs (104 atoms): 799 to 2,028 s each on 16 vCPUs (AMD EPYC, Intel Xeon).", "HSE06 levels in VASP, 4 runs (104 atoms): 188 to 411 s each on 16 vCPUs (AMD EPYC, Intel Xeon).", "r²SCAN optical spectrum in VASP, 4 runs (104 atoms): 678 to 1,278 s each on 16 vCPUs (AMD EPYC).", "r²SCAN response to a field in VASP (again, by damped steps, as the Born charges had missed their sum rule) (104 atoms): 5,097 s on 16 vCPUs (AMD EPYC)."]}